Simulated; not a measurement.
{"formula": "InGa4Bi", "space_group": "P6/mmm", "property": "optical response and colour of a metal", "method": {"name": "r²SCAN", "program": "dft", "known_error": "In our tests on 21 metals, its reflectance near 633 nm missed the measured one by 4 percentage points in the median, but by 19 to 28 in copper, TiN and AuAl₂, and in an earlier test by 38 in VN."}, "notes": ["The spectrum is that of independent particles, without local fields or spin–orbit coupling. The free electrons' damping isn't calculated, but taken as 0.1 eV. The transitions between bands are smeared by 0.1 eV, and their lifetimes, which would smooth peaks and dips, are left out.", "A reflectance is a flat surface's at normal incidence, and the colour is that of its mirror reflection in daylight. They and ε are means over polarisations. The film is free-standing and has that mean ε, and the sunlight is AM1.5G. The sphere is far smaller than the wavelength, and a value for a range is a mean over photon energy. The dip is the lowest clear local minimum from 390 to 750 nm, and its place is only rough.", "The lowest plasmon is taken as the first energy at which ε₁ rises through zero with an ε₂ under 2, or under 5 if that zero is sharp. The strongest peak of energy loss can lie far higher. Over 8 eV ε₁ often grazes zero, so the plasmon can be many eV wide, and another zero could have counted. Its energy hasn't been tested against measurement."], "caution": "The crystal's structure or ground state is in some doubt; see the notes after the results.", "values": {"unscreened_plasma_energy_of_free_electrons_eV": 7.31, "least_unscreened_plasma_energy_over_polarisations_eV": 6.48, "polarisation_of_plasmon_and_onset": "across c", "lowest_plasmon_eV": 13.29, "interband_onset_eV": null, "reflectance_percent": {"450 nm": 77, "550 nm": 80, "633 nm": 78, "650 nm": 78}, "permittivity_at_633_nm": {"ε1": -23, "ε2": 34}, "dip_in_reflectance": {"wavelength_nm": 460, "reflectance_percent": 77}, "interband_ε2": {"0.5 eV": 102, "0.75 eV": 80, "1 eV": 66, "1.25 eV": 51, "1.5 eV": 43, "2 eV": 34, "3 eV": 13, "5 eV": 2.6}, "plasmonic_quality_−ε1/ε2_at_633_nm": 0.67, "colour_CIELAB": {"L*": 91, "a*": -1, "b*": 1, "C*": 2}, "sunlight_absorbed_by_an_opaque_piece_percent": 20, "daylight_through_a_10_nm_film_percent": 11, "width_of_hyperbolic_range_eV": 0.0, "absorption_of_a_small_sphere_in_water_um2_per_um3": {"400 to 700 nm": 6.7, "700 to 1350 nm": 2.0}, "mean_interband_ε2_from_800_to_2500_nm": 66}, "structure": {"cell": {"a": 4.332, "c": 8.519}, "sites": [["In", "1a", 0, 0, 0], ["Ga", "4h", "1/3", "2/3", 0.2448], ["Bi", "1b", 0, 0, 0.5]], "relaxed_in": "r²SCAN", "starting_structure": "a calculated one from the Alexandria database"}, "ground_state": {"method": "r²SCAN", "program": "dft", "energy_above_hull_meV_per_atom": 168, "magnetic_order": "none"}, "notes_on_the_results": {"notes": ["The free electrons' plasma energy is 7.31 eV (7.7 across c and 6.5 along c). The plasmon is given for light polarised across c, where the crystal conducts best. With the transitions between bands, the lowest plasmon lies at 13.29 eV, where that polarisation's ε₁ rises through zero and ε₂, with the free electrons' part, is 0.27.", "For light polarised across c, the ε₂ of the transitions between bands is already over 1 at 0.3 eV, the lowest energy that is looked at, so no onset is given. A clear window, in which it stays under 1 just above the plasmon, is looked for only where the plasmon lies under 5 eV.", "At 633 nm, by axis, ε is −31 + 24i across c and −6.7 + 55i along c. Depending on the polarisation, it reflects 82% across c and 70% along c, a contrast of 11 points by the unrounded values.", "The absorption of a small sphere of it in water has no strong, clear peak between 0.5 and 5 eV, but rises to 88 μm² per μm³ by 5 eV. The sphere's plasmon needs ε₁ near −3.5 and a small ε₂.", "The remaining notes are on the crystal's structure and ground state.", "The crystal's relaxation moved far from the starting structure."]}, "run_times": {"this_property": ["r²SCAN single point with independent-particle optics (6 atoms, 500 k-points, 81 bands, k·p interpolation between the k-points): 77 s on 4 vCPUs (Intel Xeon)."]}}